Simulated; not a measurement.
{"title": "AsH₂C(CH₃)₃(g) → AsHC(CH₃)₃* + H*, at two bonded surface atoms (bare Ga and bare Sb) on GaSb(110)", "sort": "dissociative adsorption", "process": "epitaxy on GaSb from the vapour, or its doping, pretreatment or contamination", "equation": "AsH₂C(CH₃)₃(g) → AsHC(CH₃)₃* + H*", "surface": "GaSb(110): unreconstructed, and the face of cleavage rather than the usual one of growth. It is clean. The site is two bonded surface atoms (Ga and Sb), which are bare. In the equation, * marks a group on the surface.", "molecules": ["tert-butylarsine"], "series": [{"series": "dissociative adsorption, as the reaction changes (crystal: GaSb; face: (110); cover of the other sites: none; at two bonded surface atoms (bare Ga and bare Sb))", "what_changes": "the reaction", "here": "AsH₂C(CH₃)₃(g) → AsHC(CH₃)₃* + H*"}, {"series": "dissociative adsorption, as the crystal changes (reaction: AsH₂C(CH₃)₃(g) → AsHC(CH₃)₃* + H*; face: (110); cover of the other sites: none; site: two bonded surface atoms)", "what_changes": "the crystal", "here": "GaSb, at two bonded surface atoms (bare Ga and bare Sb)"}], "method": {"slab": "The slab has 5 atomic layers, and was built at the bulk's r²SCAN+rVV10 lattice constants. Its lowest layer is held, as is the underside's ending of H. The top's reconstruction and cover were chosen, and weren't tested against others. For this record DFT relaxed all but the 24 held atoms of the slab's 72 (Ga₃₀Sb₃₀H₁₂), in a periodic cell of 12.95 by 12.21 Å at 90° (1.58 nm²) that is 27.5 Å high.", "dft": "Plane-wave PAW DFT in our DFT code, with a cutoff of 510 eV (around which the plane waves fade out), a 2×2 mesh of k-points shifted from Γ by 0.5 and 0.5 of a step, Gaussian smearing of 0.02 eV and a dipole correction. Each gas is one molecule in a box, at the same cutoff. Structures were converged on r²SCAN+rVV10's own forces, to 0.03 eV/Å unless a doubt says otherwise, by our optimiser, in which a learned potential only chooses the next point. Each energy is then a single point with a search for lower electronic states, magnetic ones included. The values in HSE06-D3(BJ), rev-vdW-DF2, RPBE and ωB97M-V are such single points on r²SCAN+rVV10's structures, and not those methods' own minima or saddles. RPBE has no dispersion term, so can put a state that dispersion binds, as it does a large adsorbed molecule, far too high.", "search": "Paths were searched with the potential PET-MAD (PET-MAD-S 1.6, learned from r²SCAN without spin), with D3(BJ) added. From 2 choices of reacting atoms it relaxed 112 poses with the bonds half made, tried to climb from 16 of them to saddles, and drove the bonds from 10 other starts, and found 12 paths, repeats included. The choices were of these sorts: AsHC(CH₃)₃ goes to the Ga atom and H to the Sb atom; AsHC(CH₃)₃ goes to the Sb atom and H to the Ga atom. 3 of the lowest paths were then tried in DFT. The record gives one that runs downhill from the gas if there is one, and otherwise the lowest, preferring those without side reactions. Each saddle has a negative curvature in DFT, and was followed down on both sides. A lower path, or another reaction altogether, may exist. Any barrier between the gas and the path's start wasn't searched for in DFT.", "zero_point_terms": "They are harmonic, from the vibrations of 10 atoms at and around the reacting bonds, with all the others held. Each is for r²SCAN+rVV10's own states, and needn't suit a method whose value is between others. None is given for a value whose free molecule isn't wholly among those atoms.", "warnings": "The optimiser's points go through the program's interface for dynamics, which can warn of a trajectory's energy whenever the search jumps to an unrelated structure. A real change of electronic state at a given structure shows against its single point, and is then listed as a doubt."}, "known_errors": ["This sort of step missed our check against measurements. Against 3 measured activation energies of hydrides' and HCl's sticking on Si(001) and Ge(001), with zero-point terms added and the lowest of our mechanisms for each, r²SCAN+rVV10 was off by 0.33 eV on average (98% of their mean size), and too low in each. On the same structures the error was 0.26 eV (77%) in HSE06-D3(BJ), 0.21 eV (62%) in rev-vdW-DF2, 0.19 eV (57%) in RPBE. An apparent activation energy of sticking is only a rough measure of the saddle's energy from the gas.", "In 94 random steps of this kind, a second search with two to four times the tries found a path more than 0.1 eV lower, or one with no barrier, in 6, where barriers averaged 1.0 eV. Six slower ones hadn't ended, and neither search can find a mechanism that wasn't among its routes.", "On our structures, mostly of non-metals, VASP's single points repeated 133 of r²SCAN+rVV10's barriers to 0.008 eV on average (1% of their mean size), and 159 reaction energies to 0.012 eV (1%). A finer k-mesh moved such values by under 0.01 eV on average (under 1%), and by 0.17 eV at most.", "Energies are electronic ones, extrapolated to no smearing, with no zero-point, thermal or entropy terms and no spin–orbit coupling. They hold for this slab and coverage, and the slab's size wasn't varied for this case."], "reacting_bonds": {"site_and_mechanism": "AsHC(CH₃)₃ goes to the Ga atom and H to the Sb atom", "bonds_to_form": ["As73–Ga8", "H87–Sb4"], "bonds_to_break": ["As73–H87"]}, "outcome": "One saddle was found on the path.", "values": [{"quantity": "barrier", "definition": "The energy of the saddle less that of the adsorbed complex. The path itself starts 0.12 eV above the latter, and no barrier between those two was calculated.", "eV": {"r²SCAN+rVV10": 1.26, "HSE06-D3(BJ)": 1.35, "rev-vdW-DF2": 1.2, "RPBE": 1.21, "ωB97M-V": 1.6}, "agreement": "The slab's 4 methods with dispersion span 0.40 eV, or 32% of r²SCAN+rVV10's value.", "zero_point_term_to_add_eV": {"r²SCAN+rVV10": -0.11}}, {"quantity": "saddle's energy from the gas", "definition": "The energy of the saddle less that of the reactants apart. It's negative where the saddle lies below the gas's level.", "eV": {"r²SCAN+rVV10": 0.28, "HSE06-D3(BJ)": 0.09, "rev-vdW-DF2": 0.43, "RPBE": 1.16, "ωB97M-V": 0.56}, "agreement": "The slab's 4 methods with dispersion agree on the sign, and span 0.47 eV, or 168% of r²SCAN+rVV10's value. RPBE, without dispersion, has the same sign as r²SCAN+rVV10."}, {"quantity": "reverse barrier", "definition": "The energy of the saddle less that of the path's end.", "eV": {"r²SCAN+rVV10": 0.93, "HSE06-D3(BJ)": 1.02, "rev-vdW-DF2": 0.94, "RPBE": 0.94, "ωB97M-V": 1.29}, "agreement": "The slab's 4 methods with dispersion span 0.36 eV, or 39% of r²SCAN+rVV10's value.", "zero_point_term_to_add_eV": {"r²SCAN+rVV10": -0.06}}, {"quantity": "adsorption energy", "definition": "The energy of the adsorbed complex less that of the reactants apart. It's negative where the gas binds, before it reacts. Only places near the reacting sites were searched.", "eV": {"r²SCAN+rVV10": -0.98, "HSE06-D3(BJ)": -1.25, "rev-vdW-DF2": -0.77, "RPBE": -0.05, "ωB97M-V": -1.04}, "agreement": "The slab's 4 methods with dispersion agree on the sign, and span 0.48 eV, or 49% of r²SCAN+rVV10's value. RPBE, without dispersion, has the same sign as r²SCAN+rVV10."}, {"quantity": "reaction energy", "definition": "The energy of the path's end less that of the reactants apart. It's negative where the step releases energy. The product is the minimum in which this path ends, and may not be the lowest.", "eV": {"r²SCAN+rVV10": -0.65, "HSE06-D3(BJ)": -0.92, "rev-vdW-DF2": -0.51, "RPBE": 0.22, "ωB97M-V": -0.73}, "agreement": "The slab's 4 methods with dispersion agree on the sign, and span 0.41 eV, or 63% of r²SCAN+rVV10's value. RPBE, without dispersion, has the opposite sign to r²SCAN+rVV10."}, {"quantity": "reaction energy to the lowest product found", "definition": "The same equation's energy, to the lowest product of a separate search over sites and conformers, which a learned potential proposed and DFT relaxed. No path to that product was calculated. This case's series take this value. Its route or site, before it relaxed: AsHC(CH₃)₃ goes to the Sb atom and H to the Ga atom. In it Sb4 is bonded to Ga7, As73, Ga16 and Ga8; Ga8 is bonded to H87, Sb5, Sb20 and Sb4; As73 is bonded to H88, C74 and Sb4; H87 is bonded to Ga8.", "eV": {"r²SCAN+rVV10": -0.94, "HSE06-D3(BJ)": -1.19, "rev-vdW-DF2": -0.77, "RPBE": 0.0, "ωB97M-V": -1.02}, "agreement": "The slab's 4 methods with dispersion agree on the sign, and span 0.42 eV, or 45% of r²SCAN+rVV10's value."}], "rate_constants": {"about": "log₁₀ of rates in s⁻¹ over one saddle at one site, by harmonic transition-state theory. Each takes its method's energies, and r²SCAN+rVV10's quantum vibrations of the atoms that the zero-point terms cover, with those under 50 cm⁻¹ raised to that. The spread is that of the methods with dispersion. It isn't the whole error, since tunnelling, other paths, anharmonic motion and the other atoms' entropy are left out. None is given where a barrier is too low for the theory, or from a molecule that the method binds by under 3kT. They haven't been checked against measurements, and aren't rates of growth or etching.", "tables": [{"of": "From the adsorbed complex over the saddle. The molecule can desorb instead, so this doesn't rank gases by how readily they react.", "rates": [{"celsius": 400, "log10_per_second": {"r²SCAN+rVV10": 4.0, "HSE06-D3(BJ)": 3.4, "rev-vdW-DF2": 4.5, "RPBE": null, "ωB97M-V": 1.5}, "spread_in_decades": 3.0}, {"celsius": 550, "log10_per_second": {"r²SCAN+rVV10": 5.7, "HSE06-D3(BJ)": 5.1, "rev-vdW-DF2": 6.0, "RPBE": null, "ωB97M-V": 3.6}, "spread_in_decades": 2.4}, {"celsius": 700, "log10_per_second": {"r²SCAN+rVV10": 6.8, "HSE06-D3(BJ)": 6.4, "rev-vdW-DF2": 7.1, "RPBE": null, "ωB97M-V": 5.0}, "spread_in_decades": 2.1}]}, {"of": "Backwards from the path's end over the saddle.", "rates": [{"celsius": 400, "log10_per_second": {"r²SCAN+rVV10": 6.1, "HSE06-D3(BJ)": 5.5, "rev-vdW-DF2": 6.0, "RPBE": 6.1, "ωB97M-V": 3.4}, "spread_in_decades": 2.7}, {"celsius": 550, "log10_per_second": {"r²SCAN+rVV10": 7.3, "HSE06-D3(BJ)": 6.8, "rev-vdW-DF2": 7.3, "RPBE": 7.3, "ωB97M-V": 5.1}, "spread_in_decades": 2.2}, {"celsius": 700, "log10_per_second": {"r²SCAN+rVV10": 8.2, "HSE06-D3(BJ)": 7.7, "rev-vdW-DF2": 8.1, "RPBE": 8.2, "ωB97M-V": 6.3}, "spread_in_decades": 1.9}]}]}, "states": {"about": "All of these are r²SCAN+rVV10's, unless a key names another method. An atom's number is its place in the cell, and a bonded neighbour is any atom within about 1.3 times the sum of the covalent radii, which at a saddle can be a mere contact. Energies count from the surface before the step, with any arriving gas far away. An imaginary wavenumber is from DFT's curvature along a direction that the optimiser's model gave, so its size is a lower limit. Stiff vibrations are the harmonic ones above 1300 cm⁻¹, of the atoms around the reacting bonds alone. A slab's gap and edges are those of the whole thin slab at its k-points, surface states and underside included, so they aren't the material's own. Those points omit Γ, so they can overstate even the slab's gap, and serve only to compare states. Where a molecule has no bound empty level, its LUMO is a state of its box. The dipole is the whole cell's, and is positive where its positive end is on top.", "in_order": [{"state": "the surface before the step", "is": "a minimum", "bonded_neighbours_Å": {"Sb4": "Ga7 2.63, Ga8 2.63, Ga16 2.67", "Ga8": "Sb20 2.61, Sb5 2.63, Sb4 2.63"}, "bader_charges_e": {"Sb4": -0.29, "Ga8": 0.33}, "gap_eV": {"r²SCAN+rVV10": 1.35, "HSE06-D3(BJ)": 1.69}, "band_edges_from_the_vacuum_eV": {"r²SCAN+rVV10": {"highest_filled": -5.06, "lowest_empty": -3.72}, "HSE06-D3(BJ)": {"highest_filled": -5.2, "lowest_empty": -3.51}}, "dipole_e_Å": 0.03}, {"state": "the arriving gas", "is": "a molecule of AsC₄H₁₁", "lengths_Å": {"As73–H87": 1.52}, "stiff_vibrations_per_cm": [2159, 2173], "bonded_neighbours_Å": {"As73": "H88 1.52, H87 1.52, C74 2.01", "H87": "As73 1.52"}, "bader_charges_e": {"As73": 0.73, "H87": -0.27}, "homo_lumo_gap_eV": {"r²SCAN+rVV10": 5.76, "HSE06-D3(BJ)": 5.99}}, {"state": "the adsorbed complex", "is": "a minimum off the path, the lowest that was found with the gas whole, which may lie at another site", "energy_eV": -0.98, "lengths_Å": {"As73–H87": 1.51, "As73–Ga8": 2.58, "H88–Sb11": 3.0}, "stiff_vibrations_per_cm": [2193, 2227], "bonded_neighbours_Å": {"Ga8": "As73 2.58, Sb20 2.64, Sb4 2.66, Sb5 2.66", "Sb11": "Ga3 2.62, Ga2 2.63, Ga23 2.68", "As73": "H88 1.51, H87 1.51, C74 1.99, Ga8 2.58", "H87": "As73 1.51", "H88": "As73 1.51"}, "bader_charges_e": {"Ga8": 0.38, "Sb11": -0.35, "As73": 0.69, "H87": -0.23, "H88": -0.21, "sum over the atoms from the gas": 0.14}, "gap_eV": {"r²SCAN+rVV10": 1.35, "HSE06-D3(BJ)": 1.7}, "dipole_e_Å": 0.64}, {"state": "the path's start", "is": "a minimum", "energy_eV": -0.87, "lengths_Å": {"As73–Ga8": 2.63, "H87–Sb4": 3.36, "As73–H87": 1.51}}, {"state": "the saddle", "is": "a saddle", "energy_eV": 0.28, "lengths_Å": {"As73–Ga8": 2.48, "H87–Sb4": 1.91, "As73–H87": 1.96}, "angles_deg": {"H87–As73–Ga8": 80, "As73–H87–Sb4": 117}, "imaginary_wavenumber_per_cm": 597, "stiff_vibrations_per_cm": [2169], "bonded_neighbours_Å": {"Sb4": "H87 1.91, Ga7 2.62, Ga16 2.65, Ga8 2.68", "Ga8": "As73 2.48, Sb20 2.61, Sb5 2.65, Sb4 2.68", "As73": "H88 1.52, H87 1.96, C74 2.03, Ga8 2.48", "H87": "Sb4 1.91, As73 1.96"}, "bader_charges_e": {"Sb4": -0.24, "Ga8": 0.4, "As73": 0.3, "H87": -0.11, "sum over the atoms from the gas": -0.19}, "gap_eV": {"r²SCAN+rVV10": 1.37, "HSE06-D3(BJ)": 1.72}, "dipole_e_Å": 0.34}, {"state": "the path's end", "is": "a minimum", "energy_eV": -0.65, "lengths_Å": {"As73–Ga8": 2.45, "H87–Sb4": 1.71, "As73–H87": 4.45}, "stiff_vibrations_per_cm": [1920, 2121], "bonded_neighbours_Å": {"Sb4": "H87 1.71, Ga7 2.64, Ga16 2.65, Ga8 2.76", "Ga8": "As73 2.45, Sb5 2.66, Sb20 2.68, Sb4 2.76", "As73": "H88 1.52, C74 2.03, Ga8 2.45", "H87": "Sb4 1.71"}, "bader_charges_e": {"Sb4": 0.03, "Ga8": 0.43, "As73": 0.27, "H87": -0.29, "sum over the atoms from the gas": -0.49}, "gap_eV": {"r²SCAN+rVV10": 1.35, "HSE06-D3(BJ)": 1.7}, "dipole_e_Å": 0.18}]}, "structures": {"about": "Positions in Å of the reacting groups and the atoms that hold them, with the vacuum along +z. The slab is periodic in its plane, so two bonded atoms may be printed a cell apart. The minima and saddles are r²SCAN+rVV10's.", "the path's start": "Sb4 2.14 4.23 16.25; Sb5 6.46 4.27 16.29; Ga7 -0.01 5.55 15.53; Ga8 4.30 5.73 15.79; Ga16 2.15 3.00 13.90; Sb20 4.31 7.54 13.88; As73 3.99 6.72 18.20; C74 5.06 7.68 19.61; C75 4.67 9.15 19.57; H76 5.29 9.70 20.29; H77 4.84 9.60 18.59; H78 3.62 9.30 19.85; C79 4.72 7.07 20.96; H80 5.27 7.60 21.74; H81 3.65 7.15 21.19; H82 5.00 6.01 21.01; C83 6.53 7.47 19.27; H84 7.15 7.97 20.03; H85 6.80 6.42 19.27; H86 6.79 7.90 18.30; H87 3.82 5.40 18.91; H88 2.61 7.24 18.49", "the saddle": "Sb4 2.19 4.44 15.94; Sb5 6.44 4.28 16.28; Ga7 -0.10 5.63 15.50; Ga8 4.41 5.95 15.93; Ga16 2.16 2.84 13.83; Sb20 4.34 7.58 13.89; As73 3.64 6.29 18.25; C74 4.72 7.33 19.62; C75 4.38 8.81 19.49; H76 4.99 9.39 20.20; H77 4.60 9.18 18.49; H78 3.33 9.01 19.71; C79 4.34 6.81 21.00; H80 4.91 7.35 21.77; H81 3.28 6.96 21.21; H82 4.56 5.75 21.11; C83 6.19 7.07 19.33; H84 6.81 7.58 20.08; H85 6.43 6.01 19.36; H86 6.47 7.46 18.35; H87 2.61 4.69 17.78; H88 2.46 7.22 18.07", "the path's end": "Sb4 2.24 4.58 15.86; Sb5 6.47 4.23 16.30; Ga7 -0.16 5.64 15.53; Ga8 4.54 6.05 16.19; Ga16 2.17 2.93 13.79; Sb20 4.33 7.49 13.94; As73 3.87 7.39 18.14; C74 5.16 6.81 19.59; C75 4.83 7.69 20.80; H76 5.47 7.42 21.64; H77 5.01 8.75 20.58; H78 3.79 7.58 21.11; C79 4.87 5.35 19.92; H80 5.48 5.02 20.77; H81 3.82 5.20 20.20; H82 5.09 4.69 19.08; C83 6.61 7.00 19.19; H84 7.27 6.68 20.01; H85 6.87 6.41 18.31; H86 6.83 8.05 18.98; H87 1.99 3.48 17.14; H88 4.70 8.59 17.71"}, "run_times": ["relaxations with the learned potential PET-MAD and D3(BJ) (72 atoms): 19 s on 8 vCPUs (AMD EPYC).", "search for the step's paths with the learned potential PET-MAD and D3(BJ) (88 atoms): 614 s on 16 vCPUs (Intel Xeon).", "r²SCAN+rVV10 relaxation in our DFT code, with the learned potential PET-MAD choosing the steps, 6 runs (72 to 88 atoms): 96 to 384 s each on 16 vCPUs (AMD EPYC, Intel Xeon).", "r²SCAN+rVV10 single point in our DFT code, with a search for lower electronic states, 9 runs (72 to 88 atoms): 139 to 527 s each on 16 vCPUs (AMD EPYC, AMD EPYC 9755, Intel Xeon).", "r²SCAN+rVV10 relaxation of a molecule in our DFT code, with the learned potential PET-MAD choosing the steps (16 atoms): 36 s on 8 vCPUs (AMD EPYC).", "r²SCAN+rVV10 single point of a molecule in our DFT code, with a search for lower electronic states (16 atoms): 24 s on 8 vCPUs (AMD EPYC).", "r²SCAN+rVV10 search for saddles and their ends in our DFT code, with the learned potential PET-MAD choosing the steps (88 atoms): 1,284 s on 16 vCPUs (AMD EPYC).", "search for the lowest product with the learned potential PET-MAD and D3(BJ) (88 atoms): 424 s on 16 vCPUs (AMD EPYC).", "rev-vdW-DF2 single point in our DFT code, with a search for lower electronic states, 2 runs (72 to 88 atoms): 99 to 122 s each on 16 vCPUs (AMD EPYC, Intel Xeon).", "RPBE single point in our DFT code, with a search for lower electronic states, 2 runs (72 to 88 atoms): 173 to 210 s each on 16 vCPUs (AMD EPYC, AMD EPYC 9755).", "HSE06-D3(BJ) single point in our DFT code, with a search for lower electronic states, 2 runs (72 to 88 atoms): 30 to 54 s each on one H100.", "ωB97M-V single point in our DFT code, with a search for lower electronic states, 2 runs (72 to 88 atoms): 83 to 97 s each on one H100.", "rev-vdW-DF2 single point of a molecule in our DFT code, with a search for lower electronic states (16 atoms): 18 s on 8 vCPUs (AMD EPYC).", "RPBE single point of a molecule in our DFT code, with a search for lower electronic states (16 atoms): 15 s on 8 vCPUs (AMD EPYC).", "HSE06-D3(BJ) single point of a molecule in our DFT code, with a search for lower electronic states (16 atoms): 27 s on 8 vCPUs (AMD EPYC).", "ωB97M-V single point of a molecule in our DFT code, with a search for lower electronic states (16 atoms): 60 s on 8 vCPUs (AMD EPYC).", "rev-vdW-DF2 single points on 3 structures in our DFT code, with a search for lower electronic states (88 atoms): 1,132 s on 16 vCPUs (Intel Xeon).", "RPBE single points on 3 structures in our DFT code, with a search for lower electronic states (88 atoms): 367 s on 16 vCPUs (Intel Xeon).", "HSE06-D3(BJ) single points on 3 structures in our DFT code, with a search for lower electronic states (88 atoms): 5,546 s on 16 vCPUs (Intel Xeon 6975P-C).", "a run of our DFT code that needed more memory (88 atoms): 1,384 s on 16 vCPUs (AMD EPYC).", "ωB97M-V single points on 3 structures in our DFT code, with a search for lower electronic states (88 atoms): 268 s on one H100.", "r²SCAN+rVV10 force constants by finite differences in our DFT code, 4 runs (72 to 88 atoms): 545 to 2,296 s each on 16 vCPUs (AMD EPYC, AMD EPYC 9755).", "r²SCAN+rVV10 force constants by finite differences in our DFT code (16 atoms): 74 s on 8 vCPUs (AMD EPYC)."]}